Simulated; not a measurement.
{"fragment": "Rh(EtCp)(cod)", "formula": "RhC15H21", "covered_by": "NH*, 14 in the cell, or 7.9 a nm²", "abbreviations": {"EtCp": "ethylcyclopentadienyl, C7H9", "cod": "1,5-cyclooctadiene, C8H12"}, "face": "Rh(211)", "about": "Part of a network of reactions for the thermal atomic layer deposition of Rh on itself. The slab was cut from the crystal at rev-vdW-DF2's lattice (a = 3.811 Å), and is 8.4 Å thick, with its lowest 50% of atoms held. It has (111) terraces three atoms wide, between (100) steps. In rev-vdW-DF2's tests of this slab with Cl, CO and an adatom, a finer k-mesh than the energies' moved an energy of adsorption by up to 0.02 eV (1.3%), a wider cell (where the site was the same) by 0.006 eV (0.4%), and more held layers by 0.03 eV (1.7%), where the percentages are of those energies' mean size. The clean slab has no moment in rev-vdW-DF2, but r²SCAN+rVV10 has a magnetic state that is 2 meV an atom lower, which isn't used.", "method": "Plane-wave PAW DFT in our DFT code. rev-vdW-DF2 made the structures and vibrations, from starts that learned potentials proposed, and r²SCAN+rVV10, optB88-vdW and RPBE are single points on those structures. optB88-vdW is close kin to rev-vdW-DF2, so their agreement shows little. RPBE has no dispersion, so it binds large fragments too weakly, to the slab and to each other. A star marks what is adsorbed. Energies are electronic, with no zero-point energy unless they say so. PET-MAD ran with D3 dispersion. The slab is Rh120, with its lowest 60 atoms held, in a cell of 1.78 nm² by 30 Å, with a dipole correction. Its k-mesh is 2×2 shifted for structures and 2×2 shifted for energies, which are extrapolated from a Gaussian smearing of 0.2 eV. Each energy had a search for lower electronic states. rev-vdW-DF2's also tested for a magnet, and the other methods have spin only where it found one. In a bond or a structure the slab's atoms are marked (s) and the layer's (l), and z is from the slab's highest atom under the layer alone. Atoms count as bonded within 1.22 times the sum of their covalent radii plus 0.1 Å, and hollows of different stacking aren't told apart. Wavenumbers are with the slab held still, so by the reduced mass the stretch of a bond to one of its atoms is too low, by up to about half where that atom is much the lighter. The layer is held still too, so the stretch of a heavy atom's bond to one of its light atoms can be several times too low. The layer's copies are spectators, and whatever the equation names is added to them. Every structure has that same count, which stay whole on the slab but are arranged anew, and its energy is taken against the layer alone, as its own search arranged it, which needn't be the lowest way. What is added can squeeze the spectators into the rest of a small cell, which can cost more than on a wide face at this coverage. Only a metal atom that is added, bare or in a complex, may bond to spectators, and not if one of its ligands is their like. Any other bond to one counts as another species, and so as another step. Whether such a layer would form, or last at a process's temperature, isn't tested here.", "the_layer_alone_in_rev-vdW-DF2": {"copies_by_their_bonds": {"N to 3 Rh": 10, "N to 4 Rh": 4}}, "known_errors": ["Against 9 binding energies of H, O and small molecules on Ru, Rh and Ir, derived from measurements, the mean absolute error was 0.33 eV (29% of the mean size) in rev-vdW-DF2, 0.49 (43%) in r²SCAN+rVV10, 0.33 (29%) in optB88-vdW and 0.29 (25%) in RPBE. In rev-vdW-DF2, all of them were too strong. RPBE's error is mostly that of NH₃ and two alkanes, which it binds too weakly or not at all. In rev-vdW-DF2, 7 differences between them of over 0.2 eV (0.61 on average) were 25% off, and 100% had the right sign. So rev-vdW-DF2 missed our pass mark (0.2 eV and 25%, with differences under 50% off and 85% right in sign). Trends between faces are barely tested. No measured case had a halogen, a precursor or a large ligand, or was on Mo or a compound.", "In all 26 whole reactions that were checked against tabulated enthalpies (of metal halides, carbonyls and RuO₄), all four methods put the way from the gaseous precursor to the film too far uphill, by a mean 1.6 to 1.9 eV a molecule (47% to 57% of the mean size). Their spread doesn't show this error, and how it's shared among the steps is unknown.", "That check is of clean faces. Among spectators only two values were checked, water's binding among O on Ru and CO's barrier to burning among O on Rh (with 0.44 of a layer, against the measured 0.5), and the mean absolute error was 0.18 eV (20% of the mean size) in rev-vdW-DF2, 0.33 (37%) in r²SCAN+rVV10, 0.18 (21%) in optB88-vdW and 0.27 (30%) in RPBE. These are too few for a pass.", "A lower arrangement may exist. A fragment that is no step's reactant has seldom had such a start.", "Of 161 random states and tops on covered faces, a search twice as long from another seed found one lower by over 0.1 eV for 29 (18%), by 1.12 eV at most, and only a higher one for 25. It found one for 1 of the 2 that had none.", "In 14 random cases with no spin in the narrower cells, VASP's r²SCAN+rVV10 gave the saddles' heights over their two ends within 0.008 eV of this program's on average (1.0% of their mean size), and 0.04 eV at worst."], "search": "The learned potential PET-MAD relaxed 56 starts, and then 48 changes to the lowest. The starts brought the free molecule down onto the layer or into a hole in it, or took its poses from the clean face, so a lower form may lie behind a barrier. One more had DFT's state on the clean face, held while the spectators settled. Some were set aside, as two spectators came within bonding distance (11 starts). Another learned potential relaxed the lowest again. DFT relaxed 6 of the proposed structures.", "reaction": "Rh(EtCp)(cod)(g) → Rh(EtCp)(cod)*", "its_energy_eV": {"covered": {"rev-vdW-DF2": -0.97, "r²SCAN+rVV10": -1.25, "optB88-vdW": -1.16, "signs": "differ, but only by RPBE's"}, "clean": {"rev-vdW-DF2": -3.24, "r²SCAN+rVV10": -3.89, "optB88-vdW": -3.16, "RPBE": 0.31}}, "rise_from_the_clean_face_eV": {"rev-vdW-DF2": 2.28, "r²SCAN+rVV10": 2.64, "optB88-vdW": 2.0, "signs": "agree"}, "in_rev-vdW-DF2": {"bonded": "no bond to the slab", "bonded_on_the_clean_face": "Rh to 5 Rh; C to 1 Rh (×5)", "bonds_to_the_slab_Å": "none, and the nearest contact is 2.74 Å", "own_bonds_Å": {"C2–C6": 1.53, "Rh1–C9": 2.31, "C6–C9": 1.5, "Rh1–C10": 2.27, "C9–C10": 1.45, "Rh1–C12": 2.27, "C10–C12": 1.42, "Rh1–C14": 2.2, "C12–C14": 1.44, "Rh1–C16": 2.29, "C9–C16": 1.42, "C14–C16": 1.44, "Rh1–C18": 2.12, "Rh1–C20": 2.15, "C18–C20": 1.42, "C20–C22": 1.52, "C22–C25": 1.54, "Rh1–C28": 2.12, "C25–C28": 1.52, "Rh1–C30": 2.12, "C28–C30": 1.43, "C30–C32": 1.53, "C18–C35": 1.52, "C32–C35": 1.54}, "bader_charge_e": -0.05, "bader_charges_e": {"Rh1": 0.47, "C2": 0.03, "C6": 0.07, "C9": -0.07, "C10": -0.12, "C12": -0.11, "C14": -0.11, "C16": -0.09, "C18": -0.09, "C20": -0.11, "C22": 0.04, "C25": 0.05, "C28": -0.08, "C30": -0.09, "C32": 0.06, "C35": 0.06}, "work_function_eV": {"the_layer_alone": 3.48, "with_it": 3.47}, "wavenumbers_cm-1": "28 31 41 48 53 63 70 86 113 124 156 177 197 226 235 261 278 302 317 350 360 382 391 415 469 480 503 573 582 589 627 681 689 759 763 772 782 802 813 818 822 843 855 866 874 877 887 953 956 969 972 984 994 1004 1028 1034 1046 1059 1061 1073 1140 1155 1165 1183 1190 1216 1217 1225 1242 1280 1283 1300 1309 1310 1342 1344 1345 1356 1362 1382 1411 1418 1424 1429 1438 1440 1444 1457 1460 1469 2870 2877 2889 2904 2930 2931 2942 2946 2949 2953 2976 2978 2993 2997 3007 3017 3019 3070 3116 3141 3146", "to_the_nearest_spectators_Å": ["H13–H(l) 2.00", "H13–H(l) 2.27", "H11–H(l) 2.28"], "structure_Å": "Rh1 0.00 0.00 3.96; C2 -3.23 -2.02 5.15; H3 -2.24 -2.25 5.56; H4 -3.82 -2.95 5.13; H5 -3.73 -1.33 5.84; C6 -3.11 -1.42 3.75; H7 -2.70 -2.17 3.04; H8 -4.12 -1.19 3.36; C9 -2.29 -0.17 3.67; C10 -1.67 0.34 2.46; H11 -1.73 -0.12 1.47; C12 -1.07 1.59 2.75; H13 -0.59 2.23 2.01; C14 -1.22 1.82 4.15; H15 -0.87 2.70 4.70; C16 -2.02 0.76 4.70; H17 -2.33 0.67 5.74; C18 0.43 -2.07 4.08; H19 -0.45 -2.64 3.73; C20 1.27 -1.50 3.08; H21 0.98 -1.65 2.03; C22 2.76 -1.27 3.30; H23 3.15 -2.02 4.01; H24 3.28 -1.45 2.35; C25 3.04 0.16 3.79; H26 3.98 0.20 4.38; H27 3.20 0.81 2.91; C28 1.89 0.73 4.59; H29 1.87 1.83 4.62; C30 1.25 0.04 5.67; H31 0.77 0.67 6.43; C32 1.70 -1.33 6.15; H33 2.78 -1.45 5.99; H34 1.55 -1.40 7.24; C35 0.91 -2.47 5.46; H36 1.52 -3.40 5.42; H37 0.03 -2.71 6.07; H(l) 0.66 3.76 1.68; H(l) -2.22 3.13 0.71; H(l) -1.00 -2.16 0.76"}, "notes": ["Rh(EtCp)(cod)* is bound differently on the clean face (Rh to 5 Rh; C to 1 Rh (×5)), so the two faces' values are of unlike states."], "doubts": ["Some of these results are doubtful; see the notes after them."], "notes_on_the_results": {"doubts": ["Rh(EtCp)(cod)* on the clean face has a ring that lies on the slab, and holds its Rh by only one carbon, so it's well on the way to splitting.", "In rev-vdW-DF2 1 of 5 starts of Rh(EtCp)(cod)* on the clean face didn't stay as they were. The lowest of those became Rh(cod)* + (EtCp)*, 1.08 eV below the given state, which may be short-lived."]}, "run_times": ["a search for a fragment's layers with the learned potential PET-MAD (200 atoms): 6,459 s on 16 vCPUs (Intel Xeon).", "anneals by molecular dynamics, and relaxations with a learned potential, and not DFT (148 atoms): 104 s on one shared H100.", "relaxations with a learned potential, and not DFT, 2 runs (148 to 185 atoms): 1 to 7 s each on one shared H100.", "rev-vdW-DF2 relaxation of a slab in our DFT code, 10 runs (148 to 185 atoms): 178 to 2,630 s each on 16 vCPUs (AMD EPYC, Intel Xeon).", "rev-vdW-DF2 single point on a slab in our DFT code, with a search for lower electronic states, 5 runs (148 to 185 atoms): 140 to 2,606 s each on 16 vCPUs (AMD EPYC, Intel Xeon).", "a search for a fragment's poses with the learned potential PET-MAD (157 atoms): 3,440 s on 16 vCPUs (AMD EPYC).", "a search for a fragment's poses among spectators with the learned potential PET-MAD (185 atoms): 3,024 s on 16 vCPUs (Intel Xeon).", "a search for spectators' places around a held fragment with the learned potential PET-MAD (185 atoms): 393 s on 16 vCPUs (Intel Xeon).", "r²SCAN+rVV10 single point on a slab in our DFT code, with a search for lower electronic states, 3 runs (148 to 185 atoms): 402 to 606 s each on 16 vCPUs (AMD EPYC, Intel Xeon).", "optB88-vdW single point on a slab in our DFT code, with a search for lower electronic states, 3 runs (148 to 185 atoms): 121 to 209 s each on 16 vCPUs (AMD EPYC, Intel Xeon).", "RPBE single point on a slab in our DFT code, with a search for lower electronic states, 3 runs (148 to 185 atoms): 125 to 284 s each on 16 vCPUs (AMD EPYC, Intel Xeon).", "rev-vdW-DF2 force constants of an adsorbate by finite differences in our DFT code, 7 runs (185 atoms): 1,915 to 4,781 s each on 16 vCPUs (AMD EPYC, Intel Xeon).", "rev-vdW-DF2 relaxation with a molecule's height held in our DFT code, with the learned potential PET-MAD choosing the steps, 2 runs (185 atoms): 741 to 769 s each on 16 vCPUs (AMD EPYC)."]}